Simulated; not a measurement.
{"formula": "Rb2TaBr5Cl", "space_group": "I4mm", "property": "altermagnetism and spin splitting", "method": {"name": "r²SCAN+rVV10", "program": "dft", "known_error": "Its classing of a given order agreed with a second analysis for all 137 antiferromagnets in our tests, so it is as sure as the calculated order and structure."}, "notes": ["In the calculated order, spins are opposed in half of the Ta–Ta pairs at 7.27 Å and in all at 7.60 Å. The real crystal's pattern can be another.", "The values leave out spin–orbit coupling.", "The remaining notes are on the crystal's structure and ground state.", "Without a U, the gap in r²SCAN+rVV10 of a compound with moments on an open d shell can be several times too narrow.", "The magnetic orders were compared without spin–orbit coupling, which is strong on Ta, and can change which is lowest.", "r²SCAN+rVV10 can choose the wrong magnetic order, or give one to a crystal that really has none."], "values": {"is_altermagnet": false, "largest_spin_moment_within_a_sphere_μB": 0.53}, "structure": {"cell": {"a": 7.603, "c": 9.796}, "sites": [["Rb", "4b", 0, 0.5, 0], ["Ta", "2a", 0, 0, 0.2476], ["Br", "2a", 0, 0, 0.5052], ["Br", "8c", 0.2412, 0.2412, 0.2501], ["Cl", "2a", 0, 0, 0.0069]], "relaxed_in": "r²SCAN+rVV10", "starting_structure": "a calculated one from the Alexandria database"}, "ground_state": {"method": "r²SCAN+rVV10", "program": "dft", "energy_above_hull_meV_per_atom": 0, "magnetic_order": "antiferromagnetic"}, "notes_on_the_results": {"notes": ["It isn't an altermagnet, since a translation takes one spin's atoms to the other's, which makes the two spins' bands the same at every k-point. None of the orders that were searched is one."]}}